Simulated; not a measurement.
{"formula": "Ca3IrO6", "space_group": "P2_1/c", "property": "effective masses", "method": {"name": "r²SCAN without spin–orbit coupling or phonons, as the bare bands' conductivity masses, averaged over each edge's carriers at 300 K", "program": "The DFT code and BoltzTraP2 26.3.1", "known_error": "We have no test on magnets or on bands as narrow as its holes', whose masses depend strongly on the functional, and whose real carriers often hop as small polarons."}, "notes": ["A carrier's mass is the harmonic mean over directions.", "The distance to the next band is the least at one k-point, among the states within 0.1 eV of the edge.", "The masses are averaged over magnetic domains.", "Spin–orbit coupling on its heavy atoms can change the masses markedly.", "The moments are held in their order, which a real crystal may have lost at 300 K. Another order, even of nearly the same energy, can halve or double a heavy mass.", "The remaining notes are on the crystal's structure and ground state.", "The magnetic orders were compared without spin–orbit coupling, which is strong on Ir, and can change which is lowest.", "r²SCAN can choose the wrong magnetic order, or give one to a crystal that really has none."], "caution": "Some of these results are doubtful; see the notes after them.", "values": {"electron_mass_mₑ": 1.3, "electron_masses_by_direction_mₑ": {"at 15° from the normal to the ab plane": 0.87, "along b": 1.5, "at 15° from a": 1.8}, "electron_density_of_states_mass_mₑ": 2.3, "effective_density_of_conduction_states_at_300_K_per_cm3": 8.6e+19, "distance_to_the_next_conduction_band_of_its_spin_eV": 0.21, "hole_mass_mₑ": 3.9, "hole_masses_by_direction_mₑ": {"at 14° from the normal to the ab plane": 2.9, "along b": 3.9, "at 14° from a": 5.7}, "hole_density_of_states_mass_mₑ": 3.5, "effective_density_of_valence_states_at_300_K_per_cm3": 1.6e+20, "distance_to_the_next_valence_band_of_its_spin_eV": 0.08}, "structure": {"cell": {"a": 5.518, "b": 5.807, "c": 9.688, "beta": 124.67}, "sites": [["Ca", "2a", 0, 0, 0], ["Ca", "4e", 0.2636, 0.0617, 0.7456], ["Ir", "2d", 0.5, 0, 0.5], ["O", "4e", 0.1586, 0.0515, 0.2738], ["O", "4e", 0.2679, 0.6779, 0.0519], ["O", "4e", 0.4003, 0.2235, 0.0694]], "relaxed_in": "r²SCAN", "starting_structure": "a calculated one from the Open Quantum Materials Database"}, "ground_state": {"method": "r²SCAN", "program": "dft", "energy_above_hull_meV_per_atom": 0, "magnetic_order": "antiferromagnetic"}, "notes_on_the_results": {"notes": ["The gap of these bands, 0.66 eV, is well under HSE06's, 1.83, so their edges may be other states than the real ones, or have other shapes.", "The magnetic cell is twice as large as the crystal's primitive cell. That folds the bands, so the next band can be the same one, brought from another wavevector.", "The remaining notes are on the crystal's structure and ground state.", "Without a U, the gap in r²SCAN of a compound with moments on an open d shell can be several times too narrow."]}, "run_times": {"this_property": ["r²SCAN single point with band energies, 5 runs (40 atoms, 96 k-points, spin-polarised): from 69 s (bands at 56 k-points) to 3.4 min (bands at 320 k-points) on 16 vCPUs (AMD EPYC), summing to 11 min.", "BoltzTraP2, band interpolation and Boltzmann transport (40 atoms, 24 bands, 571 irreducible k-points): 11 s on 4 vCPUs (AMD EPYC).", "Together these used 3.0 vCPU-hours."]}}